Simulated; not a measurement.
{"formula": "Au2Ga2SeS3", "space_group": "C2", "property": "spin–orbit splittings at the band edges", "method": {"name": "r²SCAN with spin–orbit coupling", "program": "dft", "known_error": "In our tests on 11 semiconductors with no atom heavier than tellurium, r²SCAN's split-off energies were typically 5% under the measured ones (in Carrier and Wei, arXiv:cond-mat/0403409), while its gaps are usually too narrow, and its spin splittings have had only one test against measurement (Sakano et al., arXiv:1205.3005)."}, "notes": ["The bands, and so the gap, were made self-consistent with spin–orbit coupling, with no atom moved.", "The ground state's gap with the coupling is from another run, whose band edges were sought in another way.", "Coordinates of k are in the reciprocal axes of the conventional cell.", "The remaining notes are on the crystal's structure and ground state.", "The gap in r²SCAN is typically 20 to 30% too narrow, by our tests."], "caution": "The crystal's structure or ground state is in some doubt; see the notes after the results.", "values": {"r²SCAN_gap_without_the_coupling_eV": 1.64, "r²SCAN_gap_with_the_coupling_eV": 1.57, "valence_top_at": "near k = (0.88, 0, 0.11)", "conduction_bottom_at": "near k = (0.02, 0, 0)", "valence_spin_splitting_meV": 93, "valence_spin_splitting_coefficient_α_eV_Å": 0.51, "conduction_spin_splitting_meV": 7, "conduction_spin_splitting_coefficient_α_eV_Å": 0.31}, "structure": {"cell": {"a": 11.55, "b": 5.893, "c": 5.973, "beta": 118.02}, "sites": [["Au", "4c", 0.1381, 0, 0.9111], ["Ga", "4c", 0.1252, 0.6485, 0.3645], ["Se", "2a", 0, 0.4197, 0], ["S", "2b", 0, 0.8687, 0.5], ["S", "4c", 0.2265, 0.3803, 0.6779]], "relaxed_in": "r²SCAN", "starting_structure": "a calculated one from the Open Quantum Materials Database"}, "ground_state": {"method": "r²SCAN", "program": "dft", "energy_above_hull_meV_per_atom": 100, "magnetic_order": "none"}, "notes_on_the_results": {"notes": ["Without the coupling, neither edge is a threefold level that lies clear of the other bands, so no split-off energy is given.", "Spins at the valence edge: the band's two branches lie 93 meV apart. The edge lies 0.121 Å⁻¹ from the zone-boundary point k = (1, 0, 0), where time reversal makes them meet, and 29 meV higher than the band there. Near that point they part by 2αk, with a linear coefficient α of 0.51 eV Å along [1 0 −3], 0.09 roughly along [2 0 3], and next to nothing at right angles to both. The spins keep mostly to one axis, along [2 0 −1]. Their component along it makes up 97% of their squared length, with each direction of k weighted by its splitting squared. Rashba's pattern makes up 12% of the spins' squared length, with the same weights.", "Spins at the conduction edge: the band's two branches lie 7.4 meV apart. The edge lies 0.013 Å⁻¹ from Γ, where time reversal makes them meet, and under 1 meV lower than the band there. Near Γ they part by 2αk, with a linear coefficient α of 0.31 eV Å roughly along [2 0 3], 0.15 along [0 1 0], and 0.08 at right angles to both. The spins point towards the point or away from it, in a radial pattern, one way where k lies roughly along [1 0 1] and the other way where it lies across that. Their component along any one axis makes up at most 77% of their squared length, with each direction of k weighted by its splitting squared. Rashba's pattern makes up 11% of the spins' squared length, with the same weights.", "The remaining notes are on the crystal's structure and ground state.", "The crystal's relaxation moved far from the starting structure."]}, "run_times": {"this_property": ["r²SCAN+SOC single point with band energies (8 atoms, 60 k-points, with a search for the band edges over many further k-points): 35 s on 16 vCPUs (AMD EPYC)."]}}